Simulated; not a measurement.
{"formula": "InV3O8", "space_group": "P1", "property": "surface energy and band edges", "of": {"face": "(1 0 0)", "terminations": ["half a plane of O, with O at 0.93 Å, O at 1.35 Å and V at 1.52 Å beneath it as cut", "half a plane of O, with O at 0.46 Å and In at 0.71 Å beneath it as cut"]}, "method": {"name": "r²SCAN+U (U = 1 eV on V) on a slab", "program": "dft"}, "notes": ["The cut leaves half of one plane on each side, and a face that ends in a whole plane can have very different values.", "The cut breaks 7.3 V–O (1.72 to 2.16 Å) and 3.7 In–O (2.08 to 2.27 Å) bonds per nm², for the two new faces together.", "The slab's two sides differ, so its energy and stress are their means, and any pair of numbers is in the order of the terminations.", "With a U, the d or f electrons at a face may have several states, and no other was sought.", "The slab is bare and stoichiometric. A learned potential (PET-OMat) chose its cut.", "The remaining notes are on the crystal's structure and ground state.", "r²SCAN+U can choose the wrong magnetic order, or give one to a crystal that really has none.", "A U can give moments to a compound with one d electron that really has none, as it does the metal SrVO₃, and VO₂, whose ions really pair."], "caution": "Some of these results are doubtful; see the notes after them.", "structure": {"cell": {"a": 3.83, "b": 6.372, "c": 6.669, "alpha": 73.95, "beta": 89.73, "gamma": 72.76}, "sites": [["In", "1a", 0, 0, 0], ["V", "1a", 0.6109, 0.7723, 0.4014], ["V", "1a", 0.6499, 0.596, 0.9682], ["V", "1a", 0.9169, 0.167, 0.4214], ["O", "1a", 0.0674, 0.8628, 0.3628], ["O", "1a", 0.1934, 0.6276, 0.997], ["O", "1a", 0.4476, 0.1055, 0.3828], ["O", "1a", 0.565, 0.8722, 0.0656], ["O", "1a", 0.6637, 0.6689, 0.7095], ["O", "1a", 0.7458, 0.5009, 0.3748], ["O", "1a", 0.8506, 0.304, 0.0768], ["O", "1a", 0.9428, 0.1143, 0.6791]], "relaxed_in": "r²SCAN+U (U = 1 eV on V)", "starting_structure": "a calculated one from the Alexandria database", "slab": {"atoms": 120, "thickness_A": 18.2, "surface_cell": {"a": 7.85, "b": 10.42, "gamma": 92.7}}}, "values": {"mean_surface_energy_J_per_m2": null, "ionisation_energy_eV": null, "electron_affinity_eV": null}, "ground_state": {"method": "r²SCAN+U", "program": "dft", "energy_above_hull_meV_per_atom": 88, "magnetic_order": "ferromagnetic", "kind_of_order_is_decided_in_this_method": false}, "notes_on_the_results": {"notes": ["Those differ slightly, which adds to the error of any difference between the runs, and can by itself fail a check.", "As cut, the slab has an electric field inside, from a polar cut or from charge that passes between its sides, and it wasn't relaxed. Another termination of this face needn't have one. Such a field tilts a slab's levels, and makes its energy depend on its thickness. So its figures are unreliable, and none is given as a value.", "The remaining notes are on the crystal's structure and ground state.", "The crystal's relaxation began in space group Cm with 12 atoms in the primitive cell, and didn't keep that symmetry."], "on_the_method": {"known_error": "None applies, since it gives no value."}}, "run_times": {"this_property": ["The learned potential PET-OMat, first guess at the structure, which DFT may not use (24 atoms): 20 s on 4 vCPUs (AMD EPYC).", "The learned potential PET-OMat, screening and relaxations of candidate slabs, 6 runs: from 1.9 min (at most 96 atoms, 1 face) to 8.5 min (at most 96 atoms, 12 faces) on 16 vCPUs, summing to 26 min.", "r²SCAN+U single point, 21 runs (spin-polarised): from 15 s (24 atoms, 48 k-points) to 21 min (96 atoms, 56 k-points, cell with vacuum) on 16 vCPUs, summing to 77 min.", "r²SCAN+U single point, 2 runs (120 atoms, spin-polarised, cell with vacuum): 13 min (45 k-points) and 62 min (42 k-points) on 32 vCPUs.", "r²SCAN+U single point, 3 runs (spin-polarised, cell with vacuum): from 8.3 min (72 atoms, 9 k-points) to 86 min (120 atoms, 6 k-points) on 16 vCPUs (AMD EPYC), summing to 3.0 h.", "r²SCAN+U single point, 2 runs (spin-polarised, cell with vacuum): 45 min (72 atoms, 64 k-points) and 3.2 h (120 atoms, 42 k-points) on 32 vCPUs.", "r²SCAN+U relaxation in a fixed cell, 7 runs (spin-polarised): from 35 s (24 atoms, 42 k-points, 7 steps) to 8.4 min (72 atoms, 6 k-points, cell with vacuum, 27 steps) on 16 vCPUs (AMD EPYC), summing to 24 min.", "r²SCAN+U single point with band energies (72 atoms, 64 k-points, bands at 20 k-points, spin-polarised, cell with vacuum): 6.8 min on 16 vCPUs (AMD EPYC).", "r²SCAN+U single point with band energies (12 atoms, 64 k-points, bands at 1 k-point, spin-polarised): 23 s on 4 vCPUs (AMD EPYC).", "HSE06 single point with band energies (12 atoms, 64 k-points, bands at 2 k-points, spin-polarised): 53 s on 16 vCPUs (AMD EPYC).", "HSE06 single point (48 atoms, 9 k-points, spin-polarised, cell with vacuum): 68 min on 16 vCPUs (AMD EPYC).", "Together these used 268 vCPU-hours.", "These runs were for 6 cuts of its faces together."]}}